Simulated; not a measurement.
{"formula": "TlAgIrBr6", "space_group": "P312", "property": "band gap", "method": {"name": "HSE06, without phonons or spin–orbit coupling", "program": "dft", "known_error": "In our tests HSE06 left no gap in two magnets that are measured to have one of about 1 eV or more."}, "notes": ["The calculation keeps the crystal's symmetry, so it could miss a gap that needs orbitals or charges to order, or atoms to pair.", "Spin–orbit coupling, which is left out, can open a gap in a partly filled 4d or 5d shell.", "An atomic sphere holds only a third to three quarters of a 4d or 5d ion's spin.", "The remaining notes are on the crystal's structure and ground state.", "Without a U, r²SCAN+rVV10 can turn an insulating oxide or halide with moments into a metal.", "r²SCAN+rVV10 can give a metal moments that are too large, or that the real one lacks, and can choose the wrong order."], "caution": "The crystal's structure or ground state is in some doubt; see the notes after the results.", "values": {"band_gap_eV": 0.0, "sizes_of_the_largest_moments_within_atomic_spheres_μB": {"Ir": 0.17, "Ag": 0.12, "Tl": 0.1}}, "structure": {"cell": {"a": 6.896, "c": 6.593}, "sites": [["Tl", "1a", 0, 0, 0], ["Ag", "1d", "1/3", "2/3", 0.5], ["Ir", "1f", "2/3", "1/3", 0.5], ["Br", "6l", 0.3818, 0.0321, 0.719]], "relaxed_in": "r²SCAN+rVV10", "starting_structure": "a calculated one from the Alexandria database"}, "ground_state": {"method": "r²SCAN+rVV10", "program": "dft", "energy_above_hull_meV_per_atom": 75, "band_gap_eV": 0.0, "band_gap_with_spin_orbit_eV": 0.0, "magnetic_order": "ferromagnetic"}, "notes_on_the_results": {"notes": ["It isn't counted as a half-metal in HSE06: the majority spin has a gap of 2.38 eV, but the Fermi level lies at or beyond its lower edge.", "The remaining notes are on the crystal's structure and ground state.", "The moments vanish in a run with spin–orbit coupling, so the magnetic order that is given may exist only without it."]}, "run_times": {"this_property": ["HSE06 single point with band energies (9 atoms, 4×4×4 k-mesh, bands at 6 k-points, spin-polarised): 1.8 min on 16 vCPUs (Intel Xeon).", "PBEsol+U single point (9 atoms, 12 k-points, spin-polarised): 5 s on 4 vCPUs (Intel Xeon).", "HSE06 single point (9 atoms, 4×4×4 k-mesh, spin-polarised): 59 s on 16 vCPUs (Intel Xeon).", "Together these used 45 vCPU-minutes."]}}